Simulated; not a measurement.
{"formula": "Ce2ZrSe5", "space_group": "Pnma", "property": "orbital make-up of the electronic states", "method": {"name": "r²SCAN, with Löwdin's projections of the states", "program": "our DFT code", "known_error": "In our tests on 61 crystals, our DFT code and VASP agreed within 0.05 eV on a centre and 1 point on a share nine times in ten, but another choice of orbitals often changes a share by 10 to 60% of itself, and typically moves a centre by 0.1 eV, or by 0.3 for an early metal's d and 0.7 for a metal's p."}, "notes": ["Our DFT code projects the states on free atoms' orbitals, made orthogonal by Löwdin's method, and our own script averages over energy, so counts and shares are approximate.", "A shell's centre is the mean energy of the middle 80% of its filled states, over all its element's atoms, and its marks are the means around their 10% and 90% points. Its count includes its share of the bonds, so a formally empty shell has one too.", "The shares of the highest filled and the lowest empty state are means over any states that are degenerate with them. Those within 0.3 eV can differ, since a flatter band nearby can outweigh that state.", "The rest of the states lies in shells that aren't named, such as most elements' outer s, or in no orbital, as between the atoms. Most metals' empty p shells aren't projected on, so their neighbours' counts and shares take in part of that weight.", "The d shell of Ce is wide enough to take in part of the neighbours' states, so its weight in the filled states can be too high.", "These states are calculated without spin–orbit coupling, which would split Ce 4f and Se 4p.", "The remaining notes are on the crystal's structure and ground state.", "r²SCAN leaves the 4f electron of trivalent Ce at the Fermi level, which can make an insulator a metal. A partly filled 4f shell has several states in r²SCAN, and a calculation can end in one that is up to 0.1 eV per atom above the lowest.", "Beside the open 4f shell of trivalent Ce, Eu or Yb, the gap in r²SCAN usually opens at the 4f levels, and was 4 to 8 times too narrow in our tests on five oxides.", "r²SCAN can choose the wrong magnetic order, or give one to a crystal that really has none."], "caution": "The crystal's structure or ground state is in some doubt; see the notes after the results.", "structure": {"cell": {"a": 12.179, "b": 8.417, "c": 7.762}, "sites": [["Ce", "8d", 0.1763, 0.0011, 0.0364], ["Zr", "4c", 0.4919, 0.25, 0.0774], ["Se", "4c", 0.207, 0.25, 0.3231], ["Se", "4c", 0.3153, 0.25, 0.8457], ["Se", "4c", 0.4948, 0.25, 0.4463], ["Se", "8d", 0.0837, 0.0369, 0.6678]], "relaxed_in": "r²SCAN", "starting_structure": "a calculated one from the Materials Project"}, "values": {"filled_shells": {"Ce 5d": {"electrons_per_atom": 1.8, "centre_eV": null, "lower_mark_eV": null, "upper_mark_eV": -1.7}, "Ce 4f": {"electrons_per_atom": 1.2, "centre_eV": -0.31, "lower_mark_eV": -2.1, "upper_mark_eV": -0.1}, "Zr 4d": {"electrons_per_atom": 2.6, "centre_eV": null, "lower_mark_eV": null, "upper_mark_eV": -1.5}, "Se 4p": {"electrons_per_atom": 4.6, "centre_eV": -2.92, "lower_mark_eV": -4.6, "upper_mark_eV": -1.3}}, "shares_within_0.3_eV_of_the_valence_band_top_percent": {"Ce 4f": 96, "Se 4p": 2, "Ce 5d": 1, "Zr 4d": 1}, "shares_within_0.3_eV_of_the_conduction_band_bottom_percent": {"Ce 4f": 85, "Zr 4d": 6, "Ce 5d": 6, "Se 4p": 1, "the rest": 2}, "shares_of_the_highest_filled_state_percent": {"Ce 4f": 93, "Se 4p": 4, "Zr 4d": 1, "Ce 5d": 1}, "shares_of_the_lowest_empty_state_percent": {"Ce 5d": 52, "Ce 4f": 35, "Se 4p": 4, "Zr 4d": 4, "the rest": 5}, "other_spins_edge_below_the_valence_band_top_eV": 0.36, "other_spins_edge_above_the_conduction_band_bottom_eV": 0.27, "top_and_bottom_have_opposite_spins": false}, "ground_state": {"method": "r²SCAN", "program": "our DFT code", "energy_above_hull_meV_per_atom": 0, "magnetic_order": "ferromagnetic", "kind_of_order_is_decided_in_this_method": false}, "notes_on_the_results": {"notes": ["Part of Ce 5d lies far down, among the s bands, which pull its lower mark down to −11.8 eV, and can pull its centre too, which comes out at −3.94 eV, so neither is given as a value.", "Part of Zr 4d lies far down, among the s bands, which pull its lower mark down to −9.0 eV, and can pull its centre too, which comes out at −3.28 eV, so neither is given as a value.", "Energies are from the valence-band top, and states are counted down to −12 eV, or −17 for Ce 5d, Zr 4d and Se 4p. A shell may have gaps between its marks, so its centre is a mean and needn't be a level. Weight in a distant band can pull a mark far out, and the centre too.", "The remaining notes are on the crystal's structure and ground state.", "The magnetic order is undecided, since the lowest states are too close to rank with confidence.", "The gap depends on the order: in r²SCAN and on the same k-points, another state, with opposed spins and no net moment, has a gap that is 0.14 eV wider."]}, "run_times": {"this_property": ["Our DFT code, r²SCAN single point with density of states (32 atoms, 48 k-points, 245-point k-mesh for the density of states, spin-polarised): 15 min on 32 vCPUs (Intel Xeon)."]}}